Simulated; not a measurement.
{"formula": "C12H12O3", "space_group": "P-1", "property": "Bader charges", "method": {"name": "r²SCAN+rVV10, with Bader's analysis of the density", "program": "our DFT code", "known_error": "In our tests on over 100 crystals, our DFT code's and VASP's mean charges of an element differed by 0.01 e in the median, and by about 0.3 e at most, in perchlorates, where our DFT code's match a calculation with all the electrons."}, "notes": ["Sites are numbered by element in the order of the structure's list, and are given only where an element's atoms differ by 0.05 e or more.", "A Bader charge is not an oxidation state: in a salt it's usually smaller, and in an alloy it also counts how the atoms share the space.", "Our own script averages the atoms' charges, and gives any maximum of the density on a bond between two like atoms of a non-metal or metalloid to those atoms.", "The remaining notes are on the crystal's structure and ground state.", "In a crystal of molecules, the gap in r²SCAN+rVV10 was typically 35 to 45% narrower than by G₀W₀ in our tests."], "structure": {"cell": {"a": 7.395, "b": 8.467, "c": 8.456, "alpha": 104.87, "beta": 110.91, "gamma": 93.04}, "sites": [["C", "2i", 0.0004, 0.2513, 0.0037], ["C", "2i", 0.0336, 0.9024, 0.6505], ["C", "2i", 0.0624, 0.8899, 0.1501], ["C", "2i", 0.0834, 0.0393, 0.7986], ["C", "2i", 0.1173, 0.5326, 0.3271], ["C", "2i", 0.1623, 0.1646, 0.4481], ["C", "2i", 0.1883, 0.3306, 0.0813], ["C", "2i", 0.2438, 0.4884, 0.2221], ["C", "2i", 0.2594, 0.9607, 0.251], ["C", "2i", 0.3093, 0.0971, 0.3989], ["C", "2i", 0.3352, 0.2722, 0.0012], ["C", "2i", 0.4627, 0.728, 0.8655], ["H", "2i", -0.0035, 0.5896, 0.2568], ["H", "2i", 0.1087, 0.7005, 0.9472], ["H", "2i", 0.0541, 0.4252, 0.3495], ["H", "2i", 0.1491, 0.8541, 0.6118], ["H", "2i", 0.2022, 0.2684, 0.5667], ["H", "2i", 0.2074, 0.6227, 0.4533], ["H", "2i", 0.3726, 0.906, 0.2129], ["H", "2i", 0.3787, 0.7929, 0.937], ["H", "2i", 0.3871, 0.6029, 0.7895], ["H", "2i", 0.4612, 0.1513, 0.4787], ["H", "2i", 0.4565, 0.374, 0.868], ["H", "2i", 0.4772, 0.7968, 0.7769], ["O", "2i", 0.2751, 0.0979, 0.8963], ["O", "2i", 0.3346, 0.3669, 0.8887], ["O", "2i", 0.3898, 0.5876, 0.254]], "relaxed_in": "r²SCAN+rVV10", "starting_structure": "a measured one from the Crystallography Open Database"}, "values": {"mean_charges_e": {"C": 0.19, "H": 0.1, "O": -1.18}, "charges_of_unlike_sites_e": {"C1": -0.04, "C2": -0.01, "C3": 0.01, "C4": 0.53, "C5": -0.07, "C6": -0.04, "C7": -0.03, "C8": 0.98, "C9": -0.03, "C10": -0.03, "C11": 1.01, "C12": -0.02, "H1": 0.09, "H2": 0.07, "H3": 0.04, "H4": 0.06, "H5": 0.08, "H6": 0.04, "H7": 0.06, "H8": 0.03, "H9": 0.06, "H10": 0.07, "H11": 0.63, "H12": 0.03, "O1": -1.14, "O2": -1.19, "O3": -1.21}, "mean_basin_volumes_Å3": {"C": 9.5, "H": 6.1, "O": 15.3}}, "ground_state": {"method": "r²SCAN+rVV10", "program": "our DFT code", "energy_above_hull_meV_per_atom": 193, "magnetic_order": "none"}, "notes_on_the_results": {"notes": ["The remaining notes are on the crystal's structure and ground state.", "Its volume ends 7% smaller than in the measured structure from which it began. The calculation leaves out thermal and zero-point expansion."]}, "run_times": {"this_property": ["Our DFT code, r²SCAN+rVV10 single point with Bader charges (54 atoms, 96 k-points): 31 s on 16 vCPUs (Intel Xeon)."]}}